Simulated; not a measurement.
{"formula": "ZnSnF6", "space_group": "R-3", "property": "Seebeck coefficient against doping and temperature", "of": {"carriers": "holes"}, "method": {"name": "Boltzmann equation at a constant relaxation time, on HSE06's bands with spin–orbit coupling, as our own script fitted them to its levels and r²SCAN's", "program": "The DFT code and BoltzTraP2 26.3.1"}, "notes": ["BoltzTraP2 interpolated the bands from 286 k-points that symmetry leaves distinct, and misses further points near the edges by about 1 meV.", "Each mass is that of one parabolic band with as many holes and the same conductivity or Seebeck coefficient.", "The values without an axis are for grains of all orientations side by side.", "While one sign of carrier conducts, the coefficient depends on how the relaxation time changes with energy, and not on its length. The second set of values has scattering in proportion to the density of states, which in doped crystals missed measurements by more, nearly always falling short, and sometimes had the wrong sign.", "Doping only moves the Fermi level in the static crystal's bands, which is crude at 10²¹ per cm³. Phonon drag and polarons are left out, and whether the crystal can be so doped or so heated isn't calculated.", "The remaining notes are on the crystal's structure and ground state.", "The gap of a halide in r²SCAN is typically 25 to 35% too narrow, by our tests."], "caution": "Some of these results are doubtful; see the notes after them.", "values": {"net_doping_per_cm3": [1e+18, 1e+19, 1e+20, 1e+21], "seebeck_coefficient_microvolt_per_K": {"300 K": [780, 582, 384, 185], "600 K": [830, 632, 433, 234], "900 K": [856, 658, 459, 260]}, "seebeck_coefficient_with_scattering_by_density_of_states_microvolt_per_K": {"300 K": [766, 568, 370, 174], "600 K": [813, 615, 416, 216], "900 K": [838, 640, 441, 241]}, "seebeck_coefficient_by_axis_microvolt_per_K": {"a": {"300 K": [779, 580, 382, 183], "600 K": [828, 630, 431, 232], "900 K": [854, 656, 458, 258]}, "c": {"300 K": [782, 584, 386, 188], "600 K": [833, 635, 436, 237], "900 K": [858, 659, 461, 261]}}, "conductivity_over_relaxation_time_1e18_per_ohm_m_s": {"300 K": [0.01, 0.1, 1.0, 10], "600 K": [0.0085, 0.085, 0.85, 8.2], "900 K": [0.0066, 0.066, 0.66, 6.4]}, "conductivity_over_relaxation_time_by_axis_1e18_per_ohm_m_s": {"a": {"300 K": [0.0089, 0.089, 0.89, 8.6], "600 K": [0.0071, 0.071, 0.71, 6.8], "900 K": [0.0055, 0.055, 0.55, 5.3]}, "c": {"300 K": [0.013, 0.13, 1.3, 13], "600 K": [0.011, 0.11, 1.1, 11], "900 K": [0.0089, 0.089, 0.88, 8.5]}}, "fermi_level_below_the_valence_band_top_eV": {"300 K": [-0.18, -0.12, -0.06, 0.01], "600 K": [-0.4, -0.29, -0.17, -0.04], "900 K": [-0.65, -0.47, -0.29, -0.1]}, "conductivity_mass_in_electron_masses": {"300 K": [2.7, 2.7, 2.7, 2.8], "600 K": [3.3, 3.3, 3.3, 3.4], "900 K": [4.2, 4.2, 4.3, 4.4]}, "seebeck_mass_in_electron_masses": {"300 K": [9.2, 9.2, 9.1, 8.4], "600 K": [6.8, 6.8, 6.8, 6.4], "900 K": [5.5, 5.5, 5.5, 5.3]}, "highest_power_factor_over_relaxation_time_1e10_W_per_m_K2_s": {"300 K": 35, "600 K": 45, "900 K": 43}, "doping_at_that_power_factor_per_cm3": {"300 K": 1e+21, "600 K": 1e+21, "900 K": 1e+21}, "seebeck_coefficient_at_that_power_factor_microvolt_per_K": {"300 K": 185, "600 K": 234, "900 K": 260}, "gap_of_these_bands_eV": 6.36}, "structure": {"cell": {"a": 5.137, "c": 13.936}, "sites": [["Zn", "3a", 0, 0, 0], ["Sn", "3b", 0, 0, 0.5], ["F", "18f", 0.0037, 0.373, 0.2488]], "relaxed_in": "r²SCAN", "starting_structure": "a calculated one from the Materials Project"}, "ground_state": {"method": "r²SCAN", "program": "dft", "energy_above_hull_meV_per_atom": 0, "magnetic_order": "none"}, "notes_on_the_results": {"notes": ["The bands are r²SCAN's, corrected by a fit to HSE06's own levels at 52 k-points. Near the edges the fit misses a point that is left out of it by about 2 meV, on average.", "The bands have a gap of 6.36 eV, against a gap of 4.64 eV in r²SCAN with spin–orbit coupling.", "Within 0.3 eV of their top, the valence bands have maxima at Γ (one valley, shared by 2 bands).", "The highest power factor is sought among the dopings of 10¹⁷ to 10²¹ per cm³ that give the coefficient the carriers' own sign, and leave the Fermi level within 0.5 eV of the gap. At 300, 600 and 900 K it is still rising at one of those limits."], "on_the_method": {"known_error": "In our only tests with gaps over 1 eV in r²SCAN, on three oxides and TiCoSb, whose gaps reach 2.2 eV, it fell short of all 14 measured coefficients, typically by a third."}}, "run_times": {"this_property": ["r²SCAN+SOC single point with band energies, 4 runs (8 atoms, 98 k-points): from 7 s (bands at 27 k-points) to 16 s (bands at 107 k-points) on 16 vCPUs (AMD EPYC), summing to 46 s.", "r²SCAN+SOC single point with band energies (8 atoms, 98 k-points, bands at 14 k-points): 10 s on 4 vCPUs (AMD EPYC).", "Gaussian-process model of a hybrid's correction to the bands, 3 runs: 2 s each on 4 vCPUs (Intel Xeon), summing to 6 s.", "HSE06+SOC single point with band energies, 2 runs (8 atoms, 4×4×4 k-mesh, light settings): 47 s (bands at 17 k-points) and 64 s (bands at 21 k-points) on 16 vCPUs (AMD EPYC).", "BoltzTraP2, band interpolation and Boltzmann transport (8 atoms, 9 bands, 286 irreducible k-points): 15 s on 4 vCPUs (Intel Xeon).", "BoltzTraP2, band interpolation and search for valleys (8 atoms, 9 bands, 286 irreducible k-points): 6 s on 4 vCPUs (Intel Xeon).", "Together these used 44 vCPU-minutes."]}}